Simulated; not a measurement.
{"formula": "BaTa2O6", "space_group": "Pmma", "property": "large polarons", "method": {"name": "r²SCAN, by Fröhlich's model and Feynman's solution of it, from the band masses, the Born charges and the vibrations at Γ", "program": "dft", "known_error": "In our tests on six simple semiconductors and halides, the electrons' coupling lay within 20% of the value that follows from measurements in five (listed by Devreese, arXiv:cond-mat/0004497) and was half of it in CuCl (whose measured phonon we took from memory), and holes, edges of d or f bands and compounds of Pb, Bi or Po weren't tested."}, "notes": ["Spin–orbit coupling is left out. Where an edge is made of the levels of Ta, other than s levels, it can change that carrier's mass severalfold, and the other values change with the mass.", "Masses are in electron masses, at the polar phonons' energy from each band edge, and α is the Fröhlich coupling. The model leaves out short-range forces, which can trap a carrier whatever its α.", "Here k is in the reciprocal vectors of the cell that is given.", "The remaining notes are on the crystal's structure and ground state.", "In a wide-gap oxide of Ti, V, Nb, Ta, Mo or W, the gap in r²SCAN is typically 0 to 15% below the measured edge of absorption, by our tests."], "caution": "Some of these results are doubtful; see the notes after them.", "values": {"electron_frohlich_coupling": null, "electron_polaron_binding_meV": null, "electron_polaron_mass_m_e": null, "hole_frohlich_coupling": null, "hole_polaron_binding_meV": null, "hole_polaron_mass_m_e": null, "mean_longitudinal_polar_phonon_meV": null}, "structure": {"cell": {"a": 10.467, "b": 3.922, "c": 6.194}, "sites": [["Ba", "2e", 0.25, 0, 0.1848], ["Ta", "4j", 0.0759, 0.5, 0.7151], ["O", "2b", 0, 0.5, 0], ["O", "2f", 0.25, 0.5, 0.8377], ["O", "4i", 0.0815, 0, 0.7205], ["O", "4j", 0.1083, 0.5, 0.3975]], "relaxed_in": "r²SCAN", "starting_structure": "a calculated one from the Open Quantum Materials Database"}, "ground_state": {"method": "r²SCAN", "program": "dft", "energy_above_hull_meV_per_atom": 24, "magnetic_order": "none"}, "notes_on_the_results": {"notes": ["A vibration at Γ is imaginary, at 45i cm⁻¹, so the crystal would distort. That vibration's kinetic energy is 42% O, 34% Ta and 24% Ba.", "ε∞ is 4.63. What follows is for the undistorted crystal, and leaves out any vibration that stays imaginary with the long wave's own field. By the others, 1/ε∞ − 1/ε₀, as a mean over directions, is 0.216. The longitudinal polar modes that screen most lie between 29 and 110 meV. One mean stands for them only roughly. Of all this, only ε∞ counts as a value.", "Electrons, at the zone-boundary point k = (0.5, 0, 0.5): the conductivity mass is 0.67, and α uses ⟨√m⟩² = 0.88, over 2 bands. Summed over the polar modes, α is 3.34, and with a mean phonon of 61 meV the length √(ħ/2mω) is 8.4 Å. The polaron is bound by 212 meV, and its mass is 1.9. With the band's anisotropy, the coupling is taken to add to the polaron's mass as α = 4.31 would in a round band. The bands' mixing, which is left out, would make the polaron heavier. By direction and band, the masses run from about 0.31 to 6.4 or more, so one mass stands for them only roughly. None of these numbers for the electrons counts as a value, since the crystal would distort.", "Holes, at the zone-boundary point k = (0, 0.5, 0): the conductivity mass is 2.5, and α uses ⟨√m⟩² = 4.2. Summed over the polar modes, α is 7.30, and with a mean phonon of 60 meV the length √(ħ/2mω) is 3.9 Å. The polaron is bound by 515 meV, and its mass is 320. With the band's anisotropy, the coupling is taken to add to the polaron's mass as α = 10.28 would in a round band. By direction and band, the masses run from about 1.0 to 17 or more, so one mass stands for them only roughly. The polaron's binding and mass are unsure, since so strongly coupled a carrier may well trap itself and hop, which a large polaron's model doesn't describe. None of these numbers for the holes counts as a value, since the crystal would distort, and since in r²SCAN another valley at the zone-boundary point k = (0, 0.5, 0.5), or a flat stretch of the band, lies within 0.05 eV of their edge, and the model leaves that out.", "The remaining notes are on the crystal's structure and ground state.", "The crystal lies 24 meV per atom above another structure of this formula, one built by analogy with a form of BaNb₂O₆, in space group Pbam."]}, "run_times": {"this_property": ["r²SCAN DFPT Γ-point phonons, permittivity and Born charges with their ground state (18 atoms, 40 k-points, further k-points of its own for the field's response): 53 s on 16 vCPUs (AMD EPYC).", "r²SCAN single point with band energies, 2 runs (18 atoms, 40 k-points, bands at 56 k-points): 9 to 13 s each on 16 vCPUs (AMD EPYC).", "r²SCAN single point with band energies, 3 runs (18 atoms, 40 k-points, bands at 11 k-points): 12 to 15 s each on 4 vCPUs (AMD EPYC), summing to 40 s.", "Together these used 23 vCPU-minutes."]}}